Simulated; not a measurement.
{"formula": "C13H13Cl2NO", "space_group": "P2_1", "property": "spin–orbit splittings at the band edges", "method": {"name": "r²SCAN with spin–orbit coupling", "program": "dft", "known_error": "In our tests on 11 semiconductors with no atom heavier than tellurium, r²SCAN's split-off energies were typically 5% under the measured ones (in Carrier and Wei, arXiv:cond-mat/0403409), while its gaps are usually too narrow, and its spin splittings have had only one test against measurement (Sakano et al., arXiv:1205.3005)."}, "notes": ["The bands, and so the gap, were made self-consistent with spin–orbit coupling, with no atom moved.", "Coordinates of k are in the reciprocal axes of the conventional cell.", "The remaining notes are on the crystal's structure and ground state.", "In a crystal of molecules, the gap in r²SCAN+rVV10 was typically 35 to 45% narrower than by G₀W₀ in our tests."], "structure": {"cell": {"a": 10.347, "b": 5.466, "c": 10.83, "beta": 105.37}, "sites": [["C", "2a", 0.0179, 0, 0.228], ["C", "2a", 0.0302, 0.3977, 0.3892], ["C", "2a", 0.0917, 0.793, 0.6728], ["C", "2a", 0.1006, 0.5946, 0.7548], ["C", "2a", 0.1424, 0.0968, 0.2922], ["C", "2a", 0.1482, 0.3021, 0.3708], ["C", "2a", 0.2812, 0.4217, 0.4298], ["C", "2a", 0.3019, 0.1158, 0.1679], ["C", "2a", 0.3528, 0.8896, 0.9913], ["C", "2a", 0.368, 0.3542, 0.2325], ["C", "2a", 0.3881, 0.306, 0.376], ["C", "2a", 0.3924, 0.9575, 0.1138], ["C", "2a", 0.475, 0.3841, 0.7999], ["H", "2a", 0.033, 0.5574, 0.4491], ["H", "2a", 0.1962, 0.5163, 0.8047], ["H", "2a", 0.2106, 0.1541, 0.0929], ["H", "2a", 0.2561, 0.9447, 0.9304], ["H", "2a", 0.2739, 0.618, 0.4098], ["H", "2a", 0.3076, 0.3993, 0.534], ["H", "2a", 0.3034, 0.5123, 0.2006], ["H", "2a", 0.4163, 0.7773, 0.9492], ["H", "2a", 0.4152, 0.5441, 0.7594], ["H", "2a", 0.4186, 0.2733, 0.8514], ["H", "2a", 0.4626, 0.3877, 0.2093], ["H", "2a", 0.489, 0.3459, 0.4346], ["H", "2a", 0.4885, 0.28, 0.7181], ["O", "2a", 0.3702, 0.0431, 0.3832], ["N", "2a", 0.2619, 0.9883, 0.2739], ["Cl", "2a", 0.0109, 0.7619, 0.1203], ["Cl", "2a", 0.2373, 0.9188, 0.6481]], "relaxed_in": "r²SCAN+rVV10", "starting_structure": "a measured one from the Crystallography Open Database"}, "values": {"r²SCAN_gap_without_the_coupling_eV": 3.87, "r²SCAN_gap_with_the_coupling_eV": 3.87, "valence_top_at": "zone-boundary point k = (0, 0, 0.5)", "conduction_bottom_at": "Γ", "valence_spin_splitting_meV": 0, "valence_spin_splitting_coefficient_α_eV_Å": "under 0.05", "conduction_spin_splitting_meV": 0, "conduction_spin_splitting_coefficient_α_eV_Å": "under 0.05"}, "ground_state": {"method": "r²SCAN+rVV10", "program": "dft", "energy_above_hull_meV_per_atom": 304, "magnetic_order": "none"}, "notes_on_the_results": {"notes": ["Without the coupling, neither edge is a threefold level that lies clear of the other bands, so no split-off energy is given.", "Spins at the valence edge: the band's two branches lie within 1 meV of each other. Near the zone-boundary point k = (0, 0, 0.5) they have no splitting that is linear in k, or one with a coefficient under 0.05 eV Å.", "Spins at the conduction edge: the band's two branches lie within 1 meV of each other. Near Γ they have no splitting that is linear in k, or one with a coefficient under 0.05 eV Å."]}, "run_times": {"this_property": ["r²SCAN single point, 2 runs (60 atoms): 11 s (24 k-points) and 15 s (72 k-points) on 16 vCPUs.", "r²SCAN single point with band energies, 2 runs (60 atoms, 24 k-points): 12 s (bands at 26 k-points) and 51 s (bands at 61 k-points) on 16 vCPUs.", "r²SCAN+SOC single point with band energies (60 atoms, 24 k-points, with a search for the band edges over many further k-points): 3.6 min on 16 vCPUs (Intel Xeon).", "Together these used 81 vCPU-minutes."]}}